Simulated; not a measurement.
{"series": "Ions by the loss of X from SeClX, in the gas", "what_changes": "the ligand X", "about": "These values are gathered from the members' own records, and the series may have further members that aren't given here. A pair of members is compared in the methods that have both. The methods disagree on it if two put it in opposite orders, each by more than any stated margin, and it's otherwise too close to tell if one is within that margin. Signs are counted likewise. A percentage is null where the mean size is within the margin. Agreement between methods doesn't show that they're right.", "quantities": [{"quantity": "the threshold at 0 K of dissociative attachment, with the electron on what is lost, in eV", "methods_and_checks": ["A threshold is the least energy that an electron has to bring for the parts at rest, with no barrier or resonance calculated, and a negative one means that the step gives out energy. Single points in PySCF, in a triple-zeta basis with diffuse functions (quadruple zeta for CCSD(T)), on ωB97X-D3(BJ) structures, with a shared spin–orbit shift and, unless the value is vertical, zero-point energy. A member may never have been made. Each ion has the lowest form that any start reached. Other isomers weren't searched for, and may lie lower. Thresholds of attachment aren't checked against measurements."], "members": [{"member": "e⁻ + SeHCl → SeCl + H⁻ (X = H)", "ωB97M-V": 2.21, "PBE0-D3(BJ)": 2.33, "r²SCAN-D4": 2.26, "B2GP-PLYP-D3(BJ)": 2.4, "CCSD(T)": 2.29}, {"member": "e⁻ + SeMeCl → SeCl + CH3⁻ (X = Me)", "ωB97M-V": 2.53, "PBE0-D3(BJ)": 2.65, "r²SCAN-D4": 2.54, "B2GP-PLYP-D3(BJ)": 2.58, "CCSD(T)": 2.54}, {"member": "e⁻ + SeEtCl → SeCl + C2H5⁻ (X = Et)", "ωB97M-V": 2.81, "PBE0-D3(BJ)": 2.93, "r²SCAN-D4": 2.82, "B2GP-PLYP-D3(BJ)": 2.89, "CCSD(T)": 2.84}, {"member": "e⁻ + Se(iPr)Cl → SeCl + iPr⁻ (X = iPr, isopropyl)", "ωB97M-V": 2.81, "PBE0-D3(BJ)": 2.88, "r²SCAN-D4": 2.74, "B2GP-PLYP-D3(BJ)": 2.87, "CCSD(T)": 2.82}, {"member": "e⁻ + Se(tBu)Cl → SeCl + tBu⁻ (X = tBu, tert-butyl)", "ωB97M-V": 2.64, "PBE0-D3(BJ)": 2.66, "r²SCAN-D4": 2.51, "B2GP-PLYP-D3(BJ)": 2.67, "CCSD(T)": 2.63}, {"member": "e⁻ + Se(CF3)Cl → SeCl + CF3⁻ (X = CF3, trifluoromethyl)", "ωB97M-V": 0.7, "PBE0-D3(BJ)": 0.91, "r²SCAN-D4": 0.86, "B2GP-PLYP-D3(BJ)": 0.76, "CCSD(T)": 0.76}, {"member": "e⁻ + Se(vinyl)Cl → SeCl + C2H3⁻ (X = vinyl, vinyl)", "ωB97M-V": 2.3, "PBE0-D3(BJ)": 2.5, "r²SCAN-D4": 2.43, "B2GP-PLYP-D3(BJ)": 2.43, "CCSD(T)": 2.37}, {"member": "e⁻ + SePhCl → SeCl + Ph⁻ (X = Ph)", "ωB97M-V": 1.97, "PBE0-D3(BJ)": 2.15, "r²SCAN-D4": 2.06, "B2GP-PLYP-D3(BJ)": 2.1, "CCSD(T)": 2.02}, {"member": "e⁻ + Se(SiH3)Cl → SeCl + SiH3⁻ (X = SiH3, silyl)", "ωB97M-V": 1.55, "PBE0-D3(BJ)": 1.62, "r²SCAN-D4": 1.58, "B2GP-PLYP-D3(BJ)": 1.74, "CCSD(T)": 1.61}, {"member": "e⁻ + Se(SiMe3)Cl → SeCl + SiMe3⁻ (X = SiMe3, trimethylsilyl)", "ωB97M-V": 2.49, "PBE0-D3(BJ)": 2.59, "r²SCAN-D4": 2.54, "B2GP-PLYP-D3(BJ)": 2.61, "CCSD(T)": 2.47}, {"member": "e⁻ + SeCl2 → SeCl + Cl⁻ (X = Cl)", "ωB97M-V": -1.13, "PBE0-D3(BJ)": -1.01, "r²SCAN-D4": -1.06, "B2GP-PLYP-D3(BJ)": -1.12, "CCSD(T)": -1.09}, {"member": "e⁻ + SeCl(NCO) → SeCl + NCO⁻ (X = NCO, isocyanato)", "ωB97M-V": -1.05, "PBE0-D3(BJ)": -0.91, "r²SCAN-D4": -0.95, "B2GP-PLYP-D3(BJ)": -1.05, "CCSD(T)": -1.09}, {"member": "e⁻ + SeCl(NH2) → SeCl + NH2⁻ (X = NH2, amido)", "ωB97M-V": 1.91, "PBE0-D3(BJ)": 2.04, "r²SCAN-D4": 1.96, "B2GP-PLYP-D3(BJ)": 1.9, "CCSD(T)": 1.87}, {"member": "e⁻ + SeCl(NHMe) → SeCl + NHMe⁻ (X = NHMe, methylamido)", "ωB97M-V": 2.07, "PBE0-D3(BJ)": 2.18, "r²SCAN-D4": 2.11, "B2GP-PLYP-D3(BJ)": 2.12, "CCSD(T)": 2.08}, {"member": "e⁻ + SeCl(NHtBu) → SeCl + NHtBu⁻ (X = NHtBu, tert-butylamido)", "ωB97M-V": 1.77, "PBE0-D3(BJ)": 1.91, "r²SCAN-D4": 1.79, "B2GP-PLYP-D3(BJ)": 1.84, "CCSD(T)": 1.77}, {"member": "e⁻ + SeCl(NMe2) → SeCl + NMe2⁻ (X = NMe2, dimethylamido)", "ωB97M-V": 1.82, "PBE0-D3(BJ)": 1.87, "r²SCAN-D4": 1.78, "B2GP-PLYP-D3(BJ)": 1.9, "CCSD(T)": 1.89}, {"member": "e⁻ + SeCl(NEtMe) → SeCl + NEtMe⁻ (X = NEtMe, ethylmethylamido)", "ωB97M-V": 1.7, "PBE0-D3(BJ)": 1.77, "r²SCAN-D4": 1.67, "B2GP-PLYP-D3(BJ)": 1.78, "CCSD(T)": 1.76}, {"member": "e⁻ + SeCl(NEt2) → SeCl + NEt2⁻ (X = NEt2, diethylamido)", "ωB97M-V": 1.61, "PBE0-D3(BJ)": 1.68, "r²SCAN-D4": 1.57, "B2GP-PLYP-D3(BJ)": 1.69, "CCSD(T)": 1.65}, {"member": "e⁻ + SeCl(NiPr2) → SeCl + NiPr2⁻ (X = NiPr2, diisopropylamido)", "ωB97M-V": 1.55, "PBE0-D3(BJ)": 1.65, "r²SCAN-D4": 1.52, "B2GP-PLYP-D3(BJ)": 1.64, "CCSD(T)": 1.57}, {"member": "e⁻ + SeCl(OMe) → SeCl + OCH3⁻ (X = OMe, methoxo)", "ωB97M-V": 0.79, "PBE0-D3(BJ)": 0.81, "r²SCAN-D4": 0.78, "B2GP-PLYP-D3(BJ)": 0.82, "CCSD(T)": 0.85}, {"member": "e⁻ + SeCl(OEt) → SeCl + OEt⁻ (X = OEt, ethoxo)", "ωB97M-V": 0.71, "PBE0-D3(BJ)": 0.73, "r²SCAN-D4": 0.68, "B2GP-PLYP-D3(BJ)": 0.74, "CCSD(T)": 0.76}, {"member": "e⁻ + SeCl(OiPr) → SeCl + OiPr⁻ (X = OiPr, isopropoxo)", "ωB97M-V": 0.63, "PBE0-D3(BJ)": 0.67, "r²SCAN-D4": 0.61, "B2GP-PLYP-D3(BJ)": 0.66, "CCSD(T)": 0.68}, {"member": "e⁻ + SeCl(OtBu) → SeCl + OtBu⁻ (X = OtBu, tert-butoxo)", "ωB97M-V": 0.58, "PBE0-D3(BJ)": 0.64, "r²SCAN-D4": 0.57, "B2GP-PLYP-D3(BJ)": 0.62, "CCSD(T)": 0.61}, {"member": "e⁻ + SeCl(OSiMe3) → SeCl + OSiMe3⁻ (X = OSiMe3, trimethylsiloxo)", "ωB97M-V": -0.08, "PBE0-D3(BJ)": 0.02, "r²SCAN-D4": -0.07, "B2GP-PLYP-D3(BJ)": -0.06, "CCSD(T)": -0.11}, {"member": "e⁻ + SeCl(SH) → SeCl + SH⁻ (X = SH, sulfanyl)", "ωB97M-V": 0.08, "PBE0-D3(BJ)": 0.25, "r²SCAN-D4": 0.2, "B2GP-PLYP-D3(BJ)": 0.15, "CCSD(T)": 0.1}, {"member": "e⁻ + SeCl(SMe) → SeCl + SMe⁻ (X = SMe, methanethiolato)", "ωB97M-V": 0.59, "PBE0-D3(BJ)": 0.78, "r²SCAN-D4": 0.76, "B2GP-PLYP-D3(BJ)": 0.68, "CCSD(T)": 0.61}], "agreement": {"margin": 0.05, "all methods": {"on_each_member's_sign": {"agree": 25, "disagree": 0, "too_close_to_tell": 1}, "on_each_pair's_order": {"agree": 304, "disagree": 3, "too_close_to_tell": 18}}, "PBE0-D3(BJ) against ωB97M-V": {"on_each_member's_sign": {"agree": 25, "disagree": 0, "too_close_to_tell": 1}, "on_each_pair's_order": {"agree": 311, "disagree": 1, "too_close_to_tell": 13}, "mean_difference": 0.105, "mean_absolute_difference_as_percent_of_the_mean_size": 6.8, "mean_absolute_difference_in_changes_between_members_as_percent_of_their_mean_size": 5.1}, "r²SCAN-D4 against ωB97M-V": {"on_each_member's_sign": {"agree": 26, "disagree": 0}, "on_each_pair's_order": {"agree": 309, "disagree": 2, "too_close_to_tell": 14}, "mean_difference": 0.0269, "mean_absolute_difference_as_percent_of_the_mean_size": 3.8, "mean_absolute_difference_in_changes_between_members_as_percent_of_their_mean_size": 6.6}, "B2GP-PLYP-D3(BJ) against ωB97M-V": {"on_each_member's_sign": {"agree": 26, "disagree": 0}, "on_each_pair's_order": {"agree": 311, "disagree": 0, "too_close_to_tell": 14}, "mean_difference": 0.0692, "mean_absolute_difference_as_percent_of_the_mean_size": 4.5, "mean_absolute_difference_in_changes_between_members_as_percent_of_their_mean_size": 4.6}, "CCSD(T) against ωB97M-V": {"on_each_member's_sign": {"agree": 26, "disagree": 0}, "on_each_pair's_order": {"agree": 313, "disagree": 0, "too_close_to_tell": 12}, "mean_difference": 0.0269, "mean_absolute_difference_as_percent_of_the_mean_size": 2.4, "mean_absolute_difference_in_changes_between_members_as_percent_of_their_mean_size": 3.2}}}, {"quantity": "the threshold at 0 K of dissociative ionisation, in eV", "methods_and_checks": ["A threshold is the least energy that an electron has to bring for the parts at rest, with no barrier or resonance calculated, and a negative one means that the step gives out energy. Single points in PySCF, in a triple-zeta basis with diffuse functions (quadruple zeta for CCSD(T)), on ωB97X-D3(BJ) structures, with a shared spin–orbit shift and, unless the value is vertical, zero-point energy. A member may never have been made. Each ion has the lowest form that any start reached. Other isomers weren't searched for, and may lie lower. The check that follows covers only the members that are marked as within it. On 16 measured thresholds of dissociative ionisation (of halomethanes, three hydrides and three carbonyls), ωB97M-V is off by a mean of 0.25 eV (2.1%), which passes the limit of 3% that was set beforehand, as do its trends."], "members": [{"member": "e⁻ + SeHCl → SeCl⁺ + H + 2 e⁻ (X = H)", "ωB97M-V": 12.3, "PBE0-D3(BJ)": 12.19, "r²SCAN-D4": 12.18, "B2GP-PLYP-D3(BJ)": 12.18, "CCSD(T)": 12.35}, {"member": "e⁻ + SeMeCl → SeCl⁺ + CH3 + 2 e⁻ (X = Me)", "ωB97M-V": 11.92, "PBE0-D3(BJ)": 11.86, "r²SCAN-D4": 11.65, "B2GP-PLYP-D3(BJ)": 11.8, "CCSD(T)": 11.93}, {"member": "e⁻ + SeEtCl → SeCl⁺ + C2H5 + 2 e⁻ (X = Et)", "ωB97M-V": 11.9, "PBE0-D3(BJ)": 11.82, "r²SCAN-D4": 11.62, "B2GP-PLYP-D3(BJ)": 11.82, "CCSD(T)": 11.94}, {"member": "e⁻ + Se(iPr)Cl → SeCl⁺ + iPr + 2 e⁻ (X = iPr, isopropyl)", "ωB97M-V": 11.85, "PBE0-D3(BJ)": 11.75, "r²SCAN-D4": 11.56, "B2GP-PLYP-D3(BJ)": 11.8, "CCSD(T)": 11.93}, {"member": "e⁻ + Se(tBu)Cl → SeCl⁺ + tBu + 2 e⁻ (X = tBu, tert-butyl)", "ωB97M-V": 11.84, "PBE0-D3(BJ)": 11.7, "r²SCAN-D4": 11.52, "B2GP-PLYP-D3(BJ)": 11.8, "CCSD(T)": 11.95}, {"member": "e⁻ + Se(CF3)Cl → SeCl⁺ + CF3 + 2 e⁻ (X = CF3, trifluoromethyl)", "ωB97M-V": 11.87, "PBE0-D3(BJ)": 11.69, "r²SCAN-D4": 11.61, "B2GP-PLYP-D3(BJ)": 11.69, "CCSD(T)": 11.86}, {"member": "e⁻ + Se(vinyl)Cl → SeCl⁺ + C2H3 + 2 e⁻ (X = vinyl, vinyl)", "ωB97M-V": 12.34, "PBE0-D3(BJ)": 12.3, "r²SCAN-D4": 12.14, "B2GP-PLYP-D3(BJ)": 12.3, "CCSD(T)": 12.36}, {"member": "e⁻ + SePhCl → SeCl⁺ + Ph + 2 e⁻ (X = Ph)", "ωB97M-V": 12.42, "PBE0-D3(BJ)": 12.34, "r²SCAN-D4": 12.15, "B2GP-PLYP-D3(BJ)": 12.43, "CCSD(T)": 12.47}, {"member": "e⁻ + Se(SiH3)Cl → SeCl⁺ + SiH3 + 2 e⁻ (X = SiH3, silyl)", "ωB97M-V": 12.33, "PBE0-D3(BJ)": 12.21, "r²SCAN-D4": 12.08, "B2GP-PLYP-D3(BJ)": 12.25, "CCSD(T)": 12.31}, {"member": "e⁻ + Se(SiMe3)Cl → SeCl⁺ + SiMe3 + 2 e⁻ (X = SiMe3, trimethylsilyl)", "ωB97M-V": 12.75, "PBE0-D3(BJ)": 12.58, "r²SCAN-D4": 12.46, "B2GP-PLYP-D3(BJ)": 12.65, "CCSD(T)": 12.72}, {"member": "e⁻ + SeCl2 → SeCl⁺ + Cl + 2 e⁻ (X = Cl)", "ωB97M-V": 11.79, "PBE0-D3(BJ)": 11.79, "r²SCAN-D4": 11.75, "B2GP-PLYP-D3(BJ)": 11.66, "CCSD(T)": 11.76}, {"member": "e⁻ + SeCl(NCO) → SeCl⁺ + NCO + 2 e⁻ (X = NCO, isocyanato)", "ωB97M-V": 11.76, "PBE0-D3(BJ)": 11.78, "r²SCAN-D4": 11.64, "B2GP-PLYP-D3(BJ)": 11.82, "CCSD(T)": 11.83}, {"member": "e⁻ + SeCl(NH2) → SeCl⁺ + NH2 + 2 e⁻ (X = NH2, amido)", "ωB97M-V": 11.91, "PBE0-D3(BJ)": 11.86, "r²SCAN-D4": 11.73, "B2GP-PLYP-D3(BJ)": 11.82, "CCSD(T)": 11.92}, {"member": "e⁻ + SeCl(NHMe) → SeCl⁺ + NHMe + 2 e⁻ (X = NHMe, methylamido)", "ωB97M-V": 11.79, "PBE0-D3(BJ)": 11.73, "r²SCAN-D4": 11.6, "B2GP-PLYP-D3(BJ)": 11.76, "CCSD(T)": 11.85}, {"member": "e⁻ + SeCl(NHtBu) → SeCl⁺ + NHtBu + 2 e⁻ (X = NHtBu, tert-butylamido)", "ωB97M-V": 11.84, "PBE0-D3(BJ)": 11.8, "r²SCAN-D4": 11.66, "B2GP-PLYP-D3(BJ)": 11.84, "CCSD(T)": 11.91}, {"member": "e⁻ + SeCl(NMe2) → SeCl⁺ + NMe2 + 2 e⁻ (X = NMe2, dimethylamido)", "ωB97M-V": 11.62, "PBE0-D3(BJ)": 11.55, "r²SCAN-D4": 11.42, "B2GP-PLYP-D3(BJ)": 11.63, "CCSD(T)": 11.73}, {"member": "e⁻ + SeCl(NEtMe) → SeCl⁺ + NEtMe + 2 e⁻ (X = NEtMe, ethylmethylamido)", "ωB97M-V": 11.6, "PBE0-D3(BJ)": 11.54, "r²SCAN-D4": 11.41, "B2GP-PLYP-D3(BJ)": 11.62, "CCSD(T)": 11.72}, {"member": "e⁻ + SeCl(NEt2) → SeCl⁺ + NEt2 + 2 e⁻ (X = NEt2, diethylamido)", "ωB97M-V": 11.6, "PBE0-D3(BJ)": 11.54, "r²SCAN-D4": 11.41, "B2GP-PLYP-D3(BJ)": 11.63, "CCSD(T)": 11.72}, {"member": "e⁻ + SeCl(NiPr2) → SeCl⁺ + NiPr2 + 2 e⁻ (X = NiPr2, diisopropylamido)", "ωB97M-V": 11.62, "PBE0-D3(BJ)": 11.56, "r²SCAN-D4": 11.42, "B2GP-PLYP-D3(BJ)": 11.65, "CCSD(T)": 11.72}, {"member": "e⁻ + SeCl(OMe) → SeCl⁺ + OCH3 + 2 e⁻ (X = OMe, methoxo)", "ωB97M-V": 11.58, "PBE0-D3(BJ)": 11.47, "r²SCAN-D4": 11.41, "B2GP-PLYP-D3(BJ)": 11.59, "CCSD(T)": 11.73}, {"member": "e⁻ + SeCl(OEt) → SeCl⁺ + OEt + 2 e⁻ (X = OEt, ethoxo)", "note": "OEt keeps 1 imaginary mode, of up to 64i cm⁻¹, which pushing the atoms that way didn't remove.", "ωB97M-V": 11.59, "PBE0-D3(BJ)": 11.47, "r²SCAN-D4": 11.41, "B2GP-PLYP-D3(BJ)": 11.62, "CCSD(T)": 11.75}, {"member": "e⁻ + SeCl(OiPr) → SeCl⁺ + OiPr + 2 e⁻ (X = OiPr, isopropoxo)", "ωB97M-V": 11.69, "PBE0-D3(BJ)": 11.58, "r²SCAN-D4": 11.52, "B2GP-PLYP-D3(BJ)": 11.71, "CCSD(T)": 11.83}, {"member": "e⁻ + SeCl(OtBu) → SeCl⁺ + OtBu + 2 e⁻ (X = OtBu, tert-butoxo)", "ωB97M-V": 11.69, "PBE0-D3(BJ)": 11.58, "r²SCAN-D4": 11.52, "B2GP-PLYP-D3(BJ)": 11.72, "CCSD(T)": 11.83}, {"member": "e⁻ + SeCl(OSiMe3) → SeCl⁺ + OSiMe3 + 2 e⁻ (X = OSiMe3, trimethylsiloxo)", "ωB97M-V": 12.14, "PBE0-D3(BJ)": 12.04, "r²SCAN-D4": 11.94, "B2GP-PLYP-D3(BJ)": 12.18, "CCSD(T)": 12.27}, {"member": "e⁻ + SeCl(SH) → SeCl⁺ + SH + 2 e⁻ (X = SH, sulfanyl)", "ωB97M-V": 11.68, "PBE0-D3(BJ)": 11.72, "r²SCAN-D4": 11.65, "B2GP-PLYP-D3(BJ)": 11.6, "CCSD(T)": 11.68}, {"member": "e⁻ + SeCl(SMe) → SeCl⁺ + SMe + 2 e⁻ (X = SMe, methanethiolato)", "ωB97M-V": 11.72, "PBE0-D3(BJ)": 11.75, "r²SCAN-D4": 11.69, "B2GP-PLYP-D3(BJ)": 11.68, "CCSD(T)": 11.75}], "agreement": {"margin": 0.05, "all methods": {"on_each_member's_sign": {"agree": 26, "disagree": 0}, "on_each_pair's_order": {"agree": 196, "disagree": 29, "too_close_to_tell": 100}}, "PBE0-D3(BJ) against ωB97M-V": {"on_each_member's_sign": {"agree": 26, "disagree": 0}, "on_each_pair's_order": {"agree": 250, "disagree": 4, "too_close_to_tell": 71}, "mean_difference": -0.0746, "mean_absolute_difference_as_percent_of_the_mean_size": 0.7, "mean_absolute_difference_in_changes_between_members_as_percent_of_their_mean_size": 19.3}, "r²SCAN-D4 against ωB97M-V": {"on_each_member's_sign": {"agree": 26, "disagree": 0}, "on_each_pair's_order": {"agree": 241, "disagree": 13, "too_close_to_tell": 71}, "mean_difference": -0.192, "mean_absolute_difference_as_percent_of_the_mean_size": 1.6, "mean_absolute_difference_in_changes_between_members_as_percent_of_their_mean_size": 26.4}, "B2GP-PLYP-D3(BJ) against ωB97M-V": {"on_each_member's_sign": {"agree": 26, "disagree": 0}, "on_each_pair's_order": {"agree": 237, "disagree": 3, "too_close_to_tell": 85}, "mean_difference": -0.0342, "mean_absolute_difference_as_percent_of_the_mean_size": 0.5, "mean_absolute_difference_in_changes_between_members_as_percent_of_their_mean_size": 22.5}, "CCSD(T) against ωB97M-V": {"on_each_member's_sign": {"agree": 26, "disagree": 0}, "on_each_pair's_order": {"agree": 242, "disagree": 3, "too_close_to_tell": 80}, "mean_difference": 0.0646, "mean_absolute_difference_as_percent_of_the_mean_size": 0.6, "mean_absolute_difference_in_changes_between_members_as_percent_of_their_mean_size": 21.4}}}, {"quantity": "the threshold at 0 K of dissociative attachment, with the electron on what remains, in eV", "methods_and_checks": ["A threshold is the least energy that an electron has to bring for the parts at rest, with no barrier or resonance calculated, and a negative one means that the step gives out energy. Single points in PySCF, in a triple-zeta basis with diffuse functions (quadruple zeta for CCSD(T)), on ωB97X-D3(BJ) structures, with a shared spin–orbit shift and, unless the value is vertical, zero-point energy. A member may never have been made. Each ion has the lowest form that any start reached. Other isomers weren't searched for, and may lie lower. Thresholds of attachment aren't checked against measurements."], "members": [{"member": "e⁻ + SeHCl → SeCl⁻ + H (X = H)", "ωB97M-V": 0.58, "PBE0-D3(BJ)": 0.58, "r²SCAN-D4": 0.6, "B2GP-PLYP-D3(BJ)": 0.53, "CCSD(T)": 0.58}, {"member": "e⁻ + SeMeCl → SeCl⁻ + CH3 (X = Me)", "ωB97M-V": 0.19, "PBE0-D3(BJ)": 0.24, "r²SCAN-D4": 0.08, "B2GP-PLYP-D3(BJ)": 0.16, "CCSD(T)": 0.16}, {"member": "e⁻ + SeEtCl → SeCl⁻ + C2H5 (X = Et)", "ωB97M-V": 0.17, "PBE0-D3(BJ)": 0.2, "r²SCAN-D4": 0.05, "B2GP-PLYP-D3(BJ)": 0.17, "CCSD(T)": 0.17}, {"member": "e⁻ + Se(iPr)Cl → SeCl⁻ + iPr (X = iPr, isopropyl)", "ωB97M-V": 0.13, "PBE0-D3(BJ)": 0.13, "r²SCAN-D4": -0.01, "B2GP-PLYP-D3(BJ)": 0.15, "CCSD(T)": 0.16}, {"member": "e⁻ + Se(tBu)Cl → SeCl⁻ + tBu (X = tBu, tert-butyl)", "ωB97M-V": 0.11, "PBE0-D3(BJ)": 0.08, "r²SCAN-D4": -0.05, "B2GP-PLYP-D3(BJ)": 0.15, "CCSD(T)": 0.18}, {"member": "e⁻ + Se(CF3)Cl → SeCl⁻ + CF3 (X = CF3, trifluoromethyl)", "ωB97M-V": 0.15, "PBE0-D3(BJ)": 0.07, "r²SCAN-D4": 0.03, "B2GP-PLYP-D3(BJ)": 0.04, "CCSD(T)": 0.09}, {"member": "e⁻ + Se(vinyl)Cl → SeCl⁻ + C2H3 (X = vinyl, vinyl)", "ωB97M-V": 0.61, "PBE0-D3(BJ)": 0.69, "r²SCAN-D4": 0.56, "B2GP-PLYP-D3(BJ)": 0.65, "CCSD(T)": 0.6}, {"member": "e⁻ + SePhCl → SeCl⁻ + Ph (X = Ph)", "ωB97M-V": 0.7, "PBE0-D3(BJ)": 0.73, "r²SCAN-D4": 0.58, "B2GP-PLYP-D3(BJ)": 0.79, "CCSD(T)": 0.7}, {"member": "e⁻ + Se(SiH3)Cl → SeCl⁻ + SiH3 (X = SiH3, silyl)", "ωB97M-V": 0.6, "PBE0-D3(BJ)": 0.59, "r²SCAN-D4": 0.51, "B2GP-PLYP-D3(BJ)": 0.61, "CCSD(T)": 0.54}, {"member": "e⁻ + Se(SiMe3)Cl → SeCl⁻ + SiMe3 (X = SiMe3, trimethylsilyl)", "ωB97M-V": 1.02, "PBE0-D3(BJ)": 0.96, "r²SCAN-D4": 0.89, "B2GP-PLYP-D3(BJ)": 1.0, "CCSD(T)": 0.95}, {"member": "e⁻ + SeCl2 → SeCl⁻ + Cl (X = Cl)", "ωB97M-V": 0.06, "PBE0-D3(BJ)": 0.17, "r²SCAN-D4": 0.18, "B2GP-PLYP-D3(BJ)": 0.02, "CCSD(T)": -0.01}, {"member": "e⁻ + SeCl(NCO) → SeCl⁻ + NCO (X = NCO, isocyanato)", "ωB97M-V": 0.04, "PBE0-D3(BJ)": 0.16, "r²SCAN-D4": 0.07, "B2GP-PLYP-D3(BJ)": 0.17, "CCSD(T)": 0.06}, {"member": "e⁻ + SeCl(NH2) → SeCl⁻ + NH2 (X = NH2, amido)", "ωB97M-V": 0.19, "PBE0-D3(BJ)": 0.25, "r²SCAN-D4": 0.16, "B2GP-PLYP-D3(BJ)": 0.17, "CCSD(T)": 0.15}, {"member": "e⁻ + SeCl(NHMe) → SeCl⁻ + NHMe (X = NHMe, methylamido)", "ωB97M-V": 0.06, "PBE0-D3(BJ)": 0.11, "r²SCAN-D4": 0.03, "B2GP-PLYP-D3(BJ)": 0.11, "CCSD(T)": 0.08}, {"member": "e⁻ + SeCl(NHtBu) → SeCl⁻ + NHtBu (X = NHtBu, tert-butylamido)", "ωB97M-V": 0.12, "PBE0-D3(BJ)": 0.18, "r²SCAN-D4": 0.09, "B2GP-PLYP-D3(BJ)": 0.19, "CCSD(T)": 0.14}, {"member": "e⁻ + SeCl(NMe2) → SeCl⁻ + NMe2 (X = NMe2, dimethylamido)", "ωB97M-V": -0.11, "PBE0-D3(BJ)": -0.07, "r²SCAN-D4": -0.15, "B2GP-PLYP-D3(BJ)": -0.01, "CCSD(T)": -0.04}, {"member": "e⁻ + SeCl(NEtMe) → SeCl⁻ + NEtMe (X = NEtMe, ethylmethylamido)", "ωB97M-V": -0.12, "PBE0-D3(BJ)": -0.08, "r²SCAN-D4": -0.16, "B2GP-PLYP-D3(BJ)": -0.03, "CCSD(T)": -0.05}, {"member": "e⁻ + SeCl(NEt2) → SeCl⁻ + NEt2 (X = NEt2, diethylamido)", "ωB97M-V": -0.12, "PBE0-D3(BJ)": -0.08, "r²SCAN-D4": -0.17, "B2GP-PLYP-D3(BJ)": -0.02, "CCSD(T)": -0.05}, {"member": "e⁻ + SeCl(NiPr2) → SeCl⁻ + NiPr2 (X = NiPr2, diisopropylamido)", "ωB97M-V": -0.1, "PBE0-D3(BJ)": -0.05, "r²SCAN-D4": -0.16, "B2GP-PLYP-D3(BJ)": 0.0, "CCSD(T)": -0.05}, {"member": "e⁻ + SeCl(OMe) → SeCl⁻ + OCH3 (X = OMe, methoxo)", "ωB97M-V": -0.14, "PBE0-D3(BJ)": -0.15, "r²SCAN-D4": -0.16, "B2GP-PLYP-D3(BJ)": -0.06, "CCSD(T)": -0.04}, {"member": "e⁻ + SeCl(OEt) → SeCl⁻ + OEt (X = OEt, ethoxo)", "note": "OEt keeps 1 imaginary mode, of up to 64i cm⁻¹, which pushing the atoms that way didn't remove.", "ωB97M-V": -0.14, "PBE0-D3(BJ)": -0.15, "r²SCAN-D4": -0.16, "B2GP-PLYP-D3(BJ)": -0.03, "CCSD(T)": -0.02}, {"member": "e⁻ + SeCl(OiPr) → SeCl⁻ + OiPr (X = OiPr, isopropoxo)", "ωB97M-V": -0.04, "PBE0-D3(BJ)": -0.04, "r²SCAN-D4": -0.06, "B2GP-PLYP-D3(BJ)": 0.06, "CCSD(T)": 0.07}, {"member": "e⁻ + SeCl(OtBu) → SeCl⁻ + OtBu (X = OtBu, tert-butoxo)", "ωB97M-V": -0.03, "PBE0-D3(BJ)": -0.04, "r²SCAN-D4": -0.05, "B2GP-PLYP-D3(BJ)": 0.07, "CCSD(T)": 0.06}, {"member": "e⁻ + SeCl(OSiMe3) → SeCl⁻ + OSiMe3 (X = OSiMe3, trimethylsiloxo)", "ωB97M-V": 0.42, "PBE0-D3(BJ)": 0.42, "r²SCAN-D4": 0.37, "B2GP-PLYP-D3(BJ)": 0.53, "CCSD(T)": 0.5}, {"member": "e⁻ + SeCl(SH) → SeCl⁻ + SH (X = SH, sulfanyl)", "ωB97M-V": -0.04, "PBE0-D3(BJ)": 0.1, "r²SCAN-D4": 0.07, "B2GP-PLYP-D3(BJ)": -0.05, "CCSD(T)": -0.09}, {"member": "e⁻ + SeCl(SMe) → SeCl⁻ + SMe (X = SMe, methanethiolato)", "ωB97M-V": -0.01, "PBE0-D3(BJ)": 0.13, "r²SCAN-D4": 0.12, "B2GP-PLYP-D3(BJ)": 0.03, "CCSD(T)": -0.02}], "agreement": {"margin": 0.05, "all methods": {"on_each_member's_sign": {"agree": 9, "disagree": 2, "too_close_to_tell": 15}, "on_each_pair's_order": {"agree": 196, "disagree": 29, "too_close_to_tell": 100}}, "PBE0-D3(BJ) against ωB97M-V": {"on_each_member's_sign": {"agree": 20, "disagree": 0, "too_close_to_tell": 6}, "on_each_pair's_order": {"agree": 251, "disagree": 4, "too_close_to_tell": 70}, "mean_difference": 0.0319, "mean_absolute_difference_as_percent_of_the_mean_size": 20.8, "mean_absolute_difference_in_changes_between_members_as_percent_of_their_mean_size": 19.4}, "r²SCAN-D4 against ωB97M-V": {"on_each_member's_sign": {"agree": 16, "disagree": 0, "too_close_to_tell": 10}, "on_each_pair's_order": {"agree": 242, "disagree": 14, "too_close_to_tell": 69}, "mean_difference": -0.04, "mean_absolute_difference_as_percent_of_the_mean_size": 31.0, "mean_absolute_difference_in_changes_between_members_as_percent_of_their_mean_size": 26.0}, "B2GP-PLYP-D3(BJ) against ωB97M-V": {"on_each_member's_sign": {"agree": 14, "disagree": 0, "too_close_to_tell": 12}, "on_each_pair's_order": {"agree": 238, "disagree": 2, "too_close_to_tell": 85}, "mean_difference": 0.0423, "mean_absolute_difference_as_percent_of_the_mean_size": 27.7, "mean_absolute_difference_in_changes_between_members_as_percent_of_their_mean_size": 21.9}, "CCSD(T) against ωB97M-V": {"on_each_member's_sign": {"agree": 14, "disagree": 0, "too_close_to_tell": 12}, "on_each_pair's_order": {"agree": 244, "disagree": 3, "too_close_to_tell": 78}, "mean_difference": 0.02, "mean_absolute_difference_as_percent_of_the_mean_size": 22.0, "mean_absolute_difference_in_changes_between_members_as_percent_of_their_mean_size": 21.2}}}]}